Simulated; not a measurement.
{"formula": "CaZnF4", "space_group": "I4_1/a", "property": "point defect", "of": {"defect": "interstitial H"}, "method": {"name": "HSE06 supercell at one k-point, with the atoms held where r²SCAN left them after a search in PBEsol, and corrected for its size", "program": "VASP 6.6.1, with our DFT code for the band gap and the permittivities, and pydefect 0.10.1 for the correction", "known_error": "Hydrogen's levels were 0.09 eV from measured ones on average in eight semiconductors, though in wide gaps it came out deep where a shallow state is also seen."}, "notes": ["Charges from +1 to −1 were calculated, in a supercell of 60 atoms whose images lie 10.0 Å apart. There, at one mean-value k-point, away from Γ, VASP relaxed eleven defect structures with PBEsol, and then, with r²SCAN, the best at each charge that the defect held. A relaxation stops, often at its first step in the second functional, once it is predicted to gain under 4 meV more in the first or 8 meV in the second, and that gain is counted. One that runs out of steps may have up to 50 meV left. The size correction (after Kumagai and Oba) uses a static permittivity of 10.9 to 13.0 by axis.", "Only its likeliest places were calculated, so a lower one may have been missed. Only the nearest neighbours are listed, so longer bonds may be left out.", "The remaining notes are on the crystal's structure and ground state.", "The gap of a halide in r²SCAN is typically 25 to 35% too narrow, by our tests."], "caution": "Some of these results are doubtful; see the notes after them.", "values": {"host_band_gap_eV": 7.75, "stable_charges": [1, -1], "transition_levels": [{"charges": "+1/-1", "above_valence_band_eV": 5.62, "below_conduction_band_eV": 2.13}]}, "structure": {"origin_choice": 2, "cell": {"a": 5.256, "c": 10.988}, "sites": [["Ca", "4a", 0, 0.25, 0.125], ["Zn", "4b", 0, 0.25, 0.625], ["F", "16f", 0.1795, 0.0095, 0.2857]], "relaxed_in": "r²SCAN", "starting_structure": "a measured one from the Crystallography Open Database"}, "ground_state": {"method": "r²SCAN", "program": "our DFT code", "energy_above_hull_meV_per_atom": 13, "magnetic_order": "none"}, "notes_on_the_results": {"notes": ["VASP then ran HSE06 on three of the defect's structures and on the perfect cell, with the atoms held. Those are the states that were stable in r²SCAN or might become so, and the hybrid hasn't tested any other charge. The valence-band top is the perfect cell's highest level, moved by r²SCAN's step from its k-point to the true top, and the gap of 7.8 eV is HSE06's by our DFT code.", "As the Fermi level rises through the gap, the defect's charge goes from +1 to −1. (+1/−1) lies 5.62 eV above the valence-band top and 2.13 eV below the conduction-band bottom. It takes more than one electron at once (negative U), and there the charge 0 lies 1.54 eV higher.", "Counting from the valence-band top, the study from r²SCAN's energies, in the same gap, has (+1/−1) at 5.40 eV.", "At a charge of +1, it has 2 F at 1.15 Å. At a charge of −1, it has 2 Zn at 1.67 to 1.71 Å, and 2 F atoms have moved 0.9 Å away from it.", "HSE06 often makes so wide a gap too narrow, by a few tenths of an eV or, in the widest, by over 2 eV, so levels may lie further from one edge or both than is given, and one just inside the true gap may be missed.", "The remaining notes are on the crystal's structure and ground state.", "Learned potentials relaxed some other structures of this formula and put them higher, and DFT didn't calculate them, so one may still be lower."]}, "run_times": {"this_property": ["Our DFT code, r²SCAN single point (12 atoms, 75 k-points): 7 s on 4 vCPUs (AMD EPYC).", "Our DFT code, HSE06 single point (12 atoms, 32 k-points): 13 s on 16 vCPUs (AMD EPYC).", "Our DFT code, r²SCAN single point with band energies (12 atoms, 128 k-points, bands at 4 k-points): 6 s on 4 vCPUs (AMD EPYC).", "Our DFT code, r²SCAN DFPT Γ-point phonons, permittivity and Born charges with their ground state (12 atoms, 75 k-points, further k-points of its own for the field's response): 14 s on 16 vCPUs (AMD EPYC).", "pydefect, finite-size charge corrections, 13 runs: 2 to 3 s each on 4 vCPUs (Intel Xeon), summing to 29 s.", "Its runs, timed or not, include those on the perfect crystal, and the semilocal search for the defect's structures."]}}